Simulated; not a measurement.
{"formula": "BiInTe", "space_group": "Pnma", "property": "vacancy", "of": {"defect": "Bi vacancy", "charge": 0}, "method": {"name": "r²SCAN+rVV10 supercell, relaxed in a fixed cell", "program": "dft", "known_error": "In 25 pure metals the vacancy's energy was 0.3 eV from the measured one on average and up to 1.1 eV off, and five vacancies other than O's in compounds with a gap were 0.2 to 1.1 eV too low; no alloy or metallic compound was checked, and of magnetic compounds only two oxides, whose O vacancies were 0.3 and 0.9 eV too high."}, "notes": ["Only the neutral defect was calculated, though in a crystal with a gap a charged one may cost less.", "The values leave out spin–orbit coupling.", "The remaining notes are on the crystal's structure and ground state.", "The ground state's two gaps alone don't show whether spin–orbit coupling has inverted the bands.", "Without spin–orbit coupling, the gap in r²SCAN+rVV10 of a compound of Pb, Bi or Po can be far wider than the real one, as it is in PbTe and Bi₂Te₃.", "With spin–orbit coupling a gap in r²SCAN+rVV10 is usually too narrow, unless the bands are inverted, so it needn't be nearer the real one than the gap without."], "structure": {"cell": {"a": 17.417, "b": 4.414, "c": 5.393}, "sites": [["Bi", "4c", 0.0322, 0.25, 0.1655], ["In", "4c", 0.1699, 0.25, 0.8651], ["Te", "4c", 0.3261, 0.25, 0.0216]], "relaxed_in": "r²SCAN+rVV10", "starting_structure": "a calculated one from the Open Quantum Materials Database"}, "values": {"formation_energy_with_its_atom_put_in_its_element_eV": null, "element_as": null, "change_of_net_moment_muB": null}, "ground_state": {"method": "r²SCAN+rVV10", "program": "dft", "energy_above_hull_meV_per_atom": 0, "magnetic_order": "none"}, "notes_on_the_results": {"notes": ["Its energy isn't settled. Of the 56 atoms over 5.2 Å away, it moves 1 by more than the 0.5 Å that is allowed. The largest such move is Te's 0.51 Å, so the supercell may be too small for it, or the crystal unstable. In a supercell of 72 atoms that repeats every 10.8 Å, the calculation gave 1.82 eV for the vacancy, against rhombohedral Bi (space group R-3m). The cell's net moment changed by 1.00 μB. A lone vacancy's energy in this crystal may be very different, so nothing here counts as a value. A learned potential (PET-OMat) gave DFT its first guess."]}, "run_times": {"this_property": ["The learned potential PET-OMat, relaxations of a supercell with a vacancy (71 atoms, 1 defect position): 27 s on 16 vCPUs (Intel Xeon).", "r²SCAN+rVV10 relaxation in a fixed cell, 5 runs (8 k-points): from 79 s (71 atoms, 8 steps) to 4.3 min (71 atoms, spin-polarised, 5 steps) on 16 vCPUs, summing to 14 min.", "r²SCAN+rVV10 single point, 6 runs (71 atoms, spin-polarised): from 2.0 min (8 k-points) to 7.1 min (24 k-points) on 16 vCPUs (Intel Xeon), summing to 20 min.", "r²SCAN+rVV10 single point (12 atoms, 48 k-points): 14 s on 4 vCPUs (AMD EPYC 9R45).", "r²SCAN+rVV10 single point (12 atoms, 144 k-points): 9 s on 16 vCPUs (AMD EPYC).", "Together these used 9.1 vCPU-hours.", "Its runs, timed or not, include those on the perfect crystal, but not any shared ones behind its element's energy."]}}